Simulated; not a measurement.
{"formula": "Tl2SiSe3", "space_group": "P-1", "property": "Seebeck coefficient against doping and temperature", "of": {"carriers": "holes"}, "method": {"name": "Boltzmann equation at a constant relaxation time, on HSE06's bands with spin–orbit coupling, as our own script fitted them to its levels and r²SCAN's", "program": "The DFT code and BoltzTraP2 26.3.1", "known_error": "In our only tests with gaps over 1 eV in r²SCAN, on three oxides and TiCoSb, whose gaps reach 2.2 eV, it fell short of all 14 measured coefficients, typically by a third."}, "notes": ["BoltzTraP2 interpolated the bands from 601 k-points that symmetry leaves distinct, and misses further points near the edges by about 2 meV.", "Each mass is that of one parabolic band with as many holes and the same conductivity or Seebeck coefficient.", "The values without an axis are for grains of all orientations side by side. In so low a symmetry the axes are the conductivity's principal ones, which are found anew at each doping and temperature.", "While one sign of carrier conducts, the coefficient depends on how the relaxation time changes with energy, and not on its length. The second set of values has scattering in proportion to the density of states, which in doped crystals missed measurements by more, nearly always falling short, and sometimes had the wrong sign.", "Doping only moves the Fermi level in the static crystal's bands, which is crude at 10²¹ per cm³. Phonon drag and polarons are left out, and whether the crystal can be so doped or so heated isn't calculated.", "The remaining notes are on the crystal's structure and ground state.", "The gap in r²SCAN+rVV10 is typically 20 to 30% too narrow, by our tests."], "caution": "Some of these results are doubtful; see the notes after them.", "values": {"net_doping_per_cm3": [1e+18, 1e+19, 1e+20, 1e+21], "seebeck_coefficient_microvolt_per_K": {"300 K": [537, 341, 160, 50], "600 K": [638, 441, 249, 91], "900 K": [694, 496, 300, 123]}, "seebeck_coefficient_with_scattering_by_density_of_states_microvolt_per_K": {"300 K": [485, 289, 111, 23], "600 K": [574, 376, 186, 47], "900 K": [629, 431, 237, 73]}, "seebeck_coefficient_by_axis_microvolt_per_K": {"best conducting": {"300 K": [541, 345, 166, 55], "600 K": [648, 450, 259, 97], "900 K": [702, 504, 308, 126]}, "second": {"300 K": [531, 334, 149, 35], "600 K": [619, 421, 229, 72], "900 K": [673, 474, 279, 108]}, "third": {"300 K": [542, 346, 169, 56], "600 K": [651, 453, 261, 109], "900 K": [713, 515, 320, 150]}}, "conductivity_over_relaxation_time_1e18_per_ohm_m_s": {"300 K": [0.038, 0.37, 3.6, 30], "600 K": [0.034, 0.34, 3.3, 28], "900 K": [0.03, 0.3, 3.0, 25]}, "conductivity_over_relaxation_time_by_axis_1e18_per_ohm_m_s": {"best conducting": {"300 K": [0.064, 0.63, 6.2, 60], "600 K": [0.061, 0.61, 6.0, 56], "900 K": [0.056, 0.56, 5.6, 51]}, "second": {"300 K": [0.042, 0.42, 3.9, 24], "600 K": [0.034, 0.34, 3.2, 22], "900 K": [0.028, 0.28, 2.7, 20]}, "third": {"300 K": [0.0068, 0.067, 0.65, 5.8], "600 K": [0.0066, 0.066, 0.65, 5.8], "900 K": [0.0063, 0.063, 0.62, 5.8]}}, "undoped_seebeck_coefficient_microvolt_per_K": {"900 K": -96}, "undoped_seebeck_coefficient_with_scattering_by_density_of_states_microvolt_per_K": {"900 K": 93}, "undoped_seebeck_coefficient_by_axis_microvolt_per_K": {"best conducting": {"900 K": 186}, "second": {"900 K": -20}, "third": {"900 K": -806}}, "undoped_conductivity_over_relaxation_time_1e18_per_ohm_m_s": {"900 K": 6.7e-05}, "undoped_conductivity_over_relaxation_time_by_axis_1e18_per_ohm_m_s": {"best conducting": {"900 K": 8.9e-05}, "second": {"900 K": 7e-05}, "third": {"900 K": 4.3e-05}}, "undoped_carriers_of_each_sign_per_cm3": {"900 K": 1000000000000000.0}, "fermi_level_below_the_valence_band_top_eV": {"300 K": [-0.1, -0.04, 0.04, 0.21], "600 K": [-0.25, -0.13, 0.0, 0.19], "900 K": [-0.44, -0.26, -0.07, 0.17]}, "conductivity_mass_in_electron_masses": {"300 K": [0.75, 0.75, 0.79, 0.94], "600 K": [0.83, 0.84, 0.86, 1.0], "900 K": [0.94, 0.94, 0.95, 1.1]}, "seebeck_mass_in_electron_masses": {"300 K": [1.4, 1.4, 1.4, 1.7], "600 K": [1.5, 1.5, 1.6, 1.6], "900 K": [1.6, 1.6, 1.6, 1.6]}, "highest_power_factor_over_relaxation_time_1e10_W_per_m_K2_s": {"300 K": 10, "600 K": 27, "900 K": 41}, "doping_at_that_power_factor_per_cm3": {"300 K": 4e+20, "600 K": 4e+20, "900 K": 6e+20}, "seebeck_coefficient_at_that_power_factor_microvolt_per_K": {"300 K": 88, "600 K": 141, "900 K": 161}, "with_a_coefficient_of_at_least_100_microvolt_per_K": {"highest_power_factor_over_relaxation_time_1e10_W_per_m_K2_s": {"300 K": 10}, "doping_at_that_power_factor_per_cm3": {"300 K": 3e+20}, "seebeck_coefficient_at_that_power_factor_microvolt_per_K": {"300 K": 100}}, "gap_of_these_bands_eV": 1.95}, "structure": {"cell": {"a": 6.802, "b": 6.878, "c": 8.693, "alpha": 111.47, "beta": 91.04, "gamma": 112.92}, "sites": [["Tl", "2i", 0.0598, 0.3888, 0.1686], ["Tl", "2i", 0.3216, 0.2461, 0.6048], ["Si", "2i", 0.4537, 0.0681, 0.1814], ["Se", "2i", 0.1145, 0.984, 0.2299], ["Se", "2i", 0.2849, 0.7407, 0.59], ["Se", "2i", 0.4733, 0.7358, 0.9947]], "relaxed_in": "r²SCAN+rVV10", "starting_structure": "a calculated one from the Materials Project"}, "ground_state": {"method": "r²SCAN+rVV10", "program": "dft", "energy_above_hull_meV_per_atom": 0, "magnetic_order": "none"}, "notes_on_the_results": {"notes": ["The bands are r²SCAN's, corrected by a fit to HSE06's own levels at 37 k-points. Near the edges the fit misses a point that is left out of it by about 3 meV, on average.", "The bands have a gap of 1.95 eV, against a gap of 1.69 eV in r²SCAN with spin–orbit coupling.", "Within 0.3 eV of their top, the valence bands have maxima at a point near k = (−0.38, 0.57, 0.02) (2 valleys) and at a point near k = (0.37, −0.5, 0.06) (2 valleys, 0.11 eV lower). Here k is in the reciprocal axes of the conventional cell. Valleys with a barrier of under 15 meV between them count as one.", "The undoped values hang on the gap, and the coefficient above all on the assumption that electrons and holes have the same relaxation time. At 900 K the two sets disagree even in its sign, so the bands alone don't settle it. At 900 K they hold only for a perfect crystal, since a real one's defects can outnumber so few carriers. At 900 K the coefficient can be tens of μV/K off, since the sums count no state over 18 kT from the Fermi level. At 300 and 600 K the gap is too wide for the sums to give them.", "The highest power factor is sought among the dopings of 10¹⁷ to 10²¹ per cm³ that give the coefficient the carriers' own sign, and leave the Fermi level within 0.5 eV of the gap. At 300 K its coefficient is under 100 μV/K in size, so the carriers' own conduction of heat would leave a poor thermoelectric."]}, "run_times": {"this_property": ["r²SCAN single point, 2 runs (12 atoms): 16 s (36 k-points) and 42 s (120 k-points) on 4 vCPUs (Intel Xeon).", "r²SCAN single point with band energies, 3 runs (12 atoms, 36 k-points): from 10 s (bands at 15 k-points) to 33 s (bands at 132 k-points) on 4 vCPUs, summing to 60 s.", "r²SCAN+SOC single point with band energies, 11 runs (12 atoms, 36 k-points): from 12 s (bands at 11 k-points) to 74 s (bands at 88 k-points) on 16 vCPUs, summing to 7.5 min.", "Gaussian-process model of a hybrid's correction to the bands, 3 runs: 2 to 3 s each on 4 vCPUs (AMD EPYC), summing to 7 s.", "HSE06+SOC single point with band energies, 2 runs (12 atoms, 12 k-points, light settings): 74 s (bands at 12 k-points) and 89 s (bands at 18 k-points) on 32 vCPUs (AMD EPYC).", "BoltzTraP2, band interpolation and Boltzmann transport (12 atoms, 11 bands, 601 irreducible k-points): 7 s on 4 vCPUs (AMD EPYC).", "BoltzTraP2, band interpolation and search for valleys (12 atoms, 11 bands, 601 irreducible k-points): 4 s on 4 vCPUs (AMD EPYC).", "Together these used 3.6 vCPU-hours."]}}